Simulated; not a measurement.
{"formula": "TlCrF4", "space_group": "C2/c", "property": "band gap", "method": {"name": "HSE06, without phonons or spin–orbit coupling, but for the values that name the coupling", "program": "dft", "known_error": "In our tests on 44 magnetic insulators of 3d metals, HSE06 missed the measured gap, mostly an edge of absorption, by 0.7 eV on average, and was usually too wide."}, "notes": ["HSE06's band edges were sought on its k-mesh, at points where the ground state's bands lie at or near their edges, and where its own levels pointed to a narrower gap. So a place that symmetry doesn't fix is usually taken from those bands, and is only rough.", "Excitations within a partly filled d shell can absorb light far below this gap.", "That is with the moments along c, and is only an estimate, since a magnet's band edges may be other states in the two methods.", "Coordinates of k are in the reciprocal axes of the conventional cell.", "The remaining notes are on the crystal's structure and ground state.", "r²SCAN+U can choose the wrong magnetic order, or give one to a crystal that really has none."], "caution": "The crystal's structure or ground state is in some doubt; see the notes after the results.", "values": {"band_gap_eV": 4.51, "gap_type": "indirect", "valence_top_at": "near k = (0.5, 0.25, 0)", "conduction_bottom_at": "Γ", "least_direct_gap_eV": 4.55, "least_direct_gap_at": "zone-boundary point k = (1, 0, 0)", "band_gap_with_spin_orbit_eV": 4.49, "sizes_of_the_largest_moments_within_atomic_spheres_μB": {"Cr": 2.4}}, "structure": {"cell": {"a": 13.883, "b": 5.204, "c": 5.223, "beta": 111.88}, "sites": [["Tl", "4e", 0, 0.2373, 0.25], ["Cr", "4c", 0.25, 0.25, 0], ["F", "8f", 0.1082, 0.3349, 0.8392], ["F", "8f", 0.2199, 0.0582, 0.2773]], "relaxed_in": "r²SCAN+U (U = 1 eV on Cr)", "starting_structure": "a calculated one, made by putting other elements into a structure from the Materials Project or the Crystallography Open Database and relaxing it with the learned potential PET-OMat"}, "ground_state": {"method": "r²SCAN+U", "program": "dft", "energy_above_hull_meV_per_atom": 0, "band_gap_eV": 3.1, "band_gap_with_spin_orbit_eV": 3.08, "magnetic_order": "antiferromagnetic"}, "notes_on_the_results": {"notes": ["The gap with spin–orbit coupling is HSE06's, less the 0.02 eV that the coupling takes from the gap in r²SCAN+U on this structure.", "The remaining notes are on the crystal's structure and ground state.", "In rougher runs, whose k-points may differ, another magnetic order lies only 2.5 meV per Cr above the one that is given, and has a gap in r²SCAN+U that is about 0.3 eV narrower."]}, "run_times": {"this_property": ["HSE06 single point with band energies (12 atoms, 32 k-points, bands at 3 k-points, spin-polarised): 20 s on 16 vCPUs (Intel Xeon Platinum 8488C)."]}}